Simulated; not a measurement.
{"formula": "TiAt2Br", "space_group": "Amm2", "property": "electric field gradients and quadrupole couplings", "method": {"name": "r²SCAN+rVV10", "program": "dft", "known_error": "In our tests on 74 crystals, 83 quadrupole couplings of various elements lay typically 10% from the measured ones, and within 25% four times in five, though small ones can be far off."}, "notes": ["The gradients are for atoms at rest. Vzz is the tensor's principal value of largest size. A coupling is the size of eQVzz/h, for the isotope's tabulated quadrupole moment Q (Stone, IAEA, INDC(NDS)-0833, 2021). A site's number counts its element's sites in the structure's order.", "Spin–orbit coupling is left out, which can move the gradients at and beside At. In our tests it moved some heavy elements' by next to nothing, and Bi's in Bi₂Se₃ by over half.", "We haven't compared a gradient at At1, At2 and At3 with measurement, so the known error doesn't cover it.", "The remaining notes are on the crystal's structure and ground state.", "Nearly all the compounds of At from which the hull is built are copies of like elements' compounds, so a missing competing phase is likelier than usual.", "Spin–orbit coupling, left out unless a result names it, is strong in At. In our r²SCAN tests it raised four astatides' formation energies by 0.2 eV per At atom, lowered KAtF₄'s by as much, and narrowed the astatides' gaps by up to 0.9 eV."], "caution": "Some of these results are doubtful; see the notes after them.", "structure": {"cell": {"a": 6.387, "b": 12.259, "c": 7.268}, "sites": [["Ti", "4c", 0.2828, 0, 0], ["At", "2a", 0, 0, 0.3204], ["At", "2b", 0.5, 0, 0.6623], ["At", "4d", 0, 0.1652, 0.8516], ["Br", "4e", 0.5, 0.149, 0.1496]], "relaxed_in": "r²SCAN+rVV10", "starting_structure": "a guess, made by putting other elements into another crystal's structure, with its cell estimated from like compounds, by learned potentials and a fit to DFT's volumes"}, "values": {"sites": {"Ti": {"Vzz_1e21_V_per_m2": -7.38, "asymmetry": 0.03, "isotope": "49Ti", "quadrupole_coupling_size_MHz": 44.1, "highest_NQR_line_MHz": 9.44}, "At1": {"Vzz_1e21_V_per_m2": -60.9, "asymmetry": 0.38}, "At2": {"Vzz_1e21_V_per_m2": 42.0, "asymmetry": 0.98}, "At3": {"Vzz_1e21_V_per_m2": -59.4, "asymmetry": 0.4}, "Br": {"Vzz_1e21_V_per_m2": -11.2, "asymmetry": 0.78, "Vzz_axis": "at 90° to its shortest bond (to Ti)", "isotope": "79Br", "quadrupole_coupling_size_MHz": 83.5, "highest_NQR_line_MHz": 45.8}}}, "ground_state": {"method": "r²SCAN+rVV10", "program": "dft", "energy_above_hull_meV_per_atom": 23, "magnetic_order": "none"}, "notes_on_the_results": {"notes": ["By Löwdin's projections, Br's p orbital along the axis of Vzz holds 1.85 electrons, and the two across it 1.74 each on average. These counts move charge from anions to cations, so they compare only between sites with like neighbours, and to about 0.03 electron. In our tests an imbalance of under 0.2 electron followed the gradient poorly.", "Where the asymmetry is near 1, Vzz's sign and axis say little.", "The remaining notes are on the crystal's structure and ground state.", "In r²SCAN+rVV10, a gap as narrow as this crystal's is often half the real one, or less."]}, "run_times": {"this_property": ["r²SCAN+rVV10 single point with electric field gradients (8 atoms, 120 k-points): 51 s on 4 vCPUs (Intel Xeon).", "r²SCAN+rVV10 single point (8 atoms, 120 k-points): 71 s on 4 vCPUs (Intel Xeon).", "Together these used 8.1 vCPU-minutes."]}}